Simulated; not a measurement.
{"formula": "PrFeGe2O7", "space_group": "P2_1/c", "property": "band gap and magnetic moments under pressure", "method": {"name": "r²SCAN+U (U = 2.5 eV on Fe), from cells of slightly less and more volume with the shape and atoms relaxed, at 0 K", "program": "our DFT code", "known_error": "In our tests of r²SCAN on nine mostly stiff crystals without moments, the gap's dE/d ln V was on average 1.0 eV from the measured one and its dE/dP 7 meV per GPa, though a soft crystal's error per GPa can be many times that, and those tests say nothing of a magnet's slopes; none of those tests used our PAW files with 4f in the core."}, "notes": ["With 4f held in the core, the band edges are those of the other electrons, and the real crystal may have a 4f level between them.", "The remaining notes are on the crystal's structure and ground state.", "Pr is calculated as trivalent, with its 4f electrons held in the core, so their moment and levels are left out. Its PAW file is pslibrary's, regenerated with an added f projector that was set by agreement with VASP.", "Pr's filled 4f level can really lie above the anions' bands, and narrow the gap greatly.", "In our tests on oxides, the gap in r²SCAN with a U missed measured ones by 0.5 eV on average, and was about as often too wide as too narrow.", "r²SCAN+U can choose the wrong magnetic order, or give one to a crystal that really has none."], "caution": "Some of these results are doubtful; see the notes after them.", "values": {"gap_slope_with_pressure_meV_per_GPa": 3.6, "gap_slope_with_log_volume_eV": -0.5, "least_direct_gap_slope_with_log_volume_eV": -0.49, "log_moment_slope_with_log_volume": 0.02, "hydrostatic_bulk_modulus_GPa": 138}, "structure": {"cell": {"a": 7.285, "b": 6.654, "c": 13.047, "beta": 117.31}, "sites": [["Pr", "4e", 0.237, 0.1471, 0.4764], ["Fe", "4e", 0.2124, 0.103, 0.7323], ["Ge", "4e", 0.2157, 0.6574, 0.4603], ["Ge", "4e", 0.2959, 0.5898, 0.72], ["O", "4e", 0.0091, 0.668, 0.9228], ["O", "4e", 0.1532, 0.6872, 0.1858], ["O", "4e", 0.2071, 0.0455, 0.8741], ["O", "4e", 0.2172, 0.1064, 0.2795], ["O", "4e", 0.2519, 0.5033, 0.5795], ["O", "4e", 0.4099, 0.6761, 0.9843], ["O", "4e", 0.4369, 0.1263, 0.6963]], "relaxed_in": "r²SCAN+U (U = 2.5 eV on Fe)", "starting_structure": "a calculated one from the Materials Project"}, "ground_state": {"method": "r²SCAN+U", "program": "our DFT code", "energy_above_hull_meV_per_atom": 0, "band_gap_eV": 2.95, "magnetic_order_without_4f_moments": "antiferromagnetic"}, "notes_on_the_results": {"notes": ["With 2% less and more volume (steps of 0.02 in ln V), and the shape and atoms relaxed, in the same magnetic order, the pressure changes by +2.92 and −2.61 GPa, which is a bulk modulus of 138 GPa. Each 1% of volume changes a by 0.48%, b by 0.23% and c by 0.30%, and the angles too.", "The r²SCAN+U gap changes by +10 meV when squeezed and by −10 meV when stretched, so dE/d ln V is −0.50 eV and dE/dP is 3.6 meV per GPa.", "The gap stays direct, so the least direct gap has nearly the same slope.", "The integral of the spin density's size, which is 0.45 μB per atom, changes by −0.04% when squeezed and by +0.04% when stretched, so d ln m/d ln V is 0.02.", "A slope of under 1 eV in the volume is within the method's error, so even its sign is unsure."]}, "run_times": {"this_property": ["Our DFT code, r²SCAN+U relaxation in a fixed cell, 9 runs (88 atoms, 36 k-points, spin-polarised): from 2.5 min (4 steps) to 11 min (6 steps) on 16 vCPUs, summing to 64 min.", "Our DFT code, r²SCAN+U single point with band energies, 3 runs (88 atoms, 36 k-points, bands at 74 k-points, spin-polarised): 4.0 to 5.0 min each on 16 vCPUs (Intel Xeon), summing to 13 min.", "Together these used 21 vCPU-hours."]}}